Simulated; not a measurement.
{"formula": "TlCoUS3", "space_group": "Cmcm", "property": "phonon spectrum", "method": {"name": "harmonic phonons by finite displacements in r²SCAN", "program": "The DFT code for the forces and phonopy 4.13 for the interpolation, with our own scripts for the force constants and sums", "known_error": "In our tests on crystals that r²SCAN makes magnetic metals, the highest optical frequency at Γ, without any longitudinal shift, was typically 4% from the measured one and at worst 19% (12 crystals), but it gave a stable ferromagnet (hcp Co) a large imaginary mode in two programs."}, "notes": ["The force constants are from frozen waves at 6 distinct wavevectors, on a superlattice that is at least 7 Å across. The softest waves were calculated again with more k-points.", "The electrons are smeared by 0.15 eV, which weakens any anomaly that comes from the Fermi surface.", "On a superlattice under 10 Å across the displacements may be off by 5% or more, since it has few of the long waves on which they rest.", "The sums over the modes are given whether or not the crystal survives to each temperature, and leave out anharmonicity, thermal expansion, the electrons' part and the spins' part.", "The forces are those of its calculated ferrimagnetic order at 0 K.", "The k-points can move a metal's low modes far: in our tests a denser mesh raised one by half in one metal, and made a large imaginary one real in another.", "An instability that the Fermi surface causes between the calculated wavevectors could be missed, as could a weak one to a uniform strain.", "The Debye temperature is that of a Debye spectrum with the same mean frequency, and can lie far from the usual one, which rests on the sound waves.", "The dispersion's lines are in the reciprocal axes of the conventional cell, and run from Γ up to the wave that doubles the primitive cell. A point with * is interpolated, which is least sure for the lowest branches, and can make a real mode imaginary. On a superlattice under 10 Å across, a low mode with * can be off by half or more, as one was in our test of HfVGe.", "Wavevectors q are in the reciprocal axes of the conventional cell. After ≡ comes the shortest equivalent one.", "The vibrations are calculated without spin–orbit coupling, which can shift them with such heavy atoms.", "The remaining notes are on the crystal's structure and ground state.", "A partly filled 5f shell has several states in r²SCAN, and a calculation can end in one that is up to 0.1 eV per atom above the lowest, with another gap and another ranking of the magnetic orders.", "The ground state's moments on uranium are the spins alone, without the orbital moments that spin–orbit coupling brings. The real moments on uranium, and their order, may be quite different, or they may vanish.", "r²SCAN puts the filled 5f levels of uranium too high and the empty ones too low, which can close a gap, and then makes its magnetic order unreliable.", "Without a U, r²SCAN can turn an insulating sulfide or selenide with moments into a metal, as r²SCAN did GaV₄S₈ in our tests, though most such metals had no gap in HSE06 either.", "r²SCAN can give a metal moments that are too large, or that the real one lacks, and can choose the wrong order."], "caution": "The crystal's structure or ground state is in some doubt; see the notes after the results.", "structure": {"cell": {"a": 3.913, "b": 14.18, "c": 10.363}, "sites": [["Tl", "4c", 0, 0.2612, 0.25], ["Co", "4c", 0, 0.5428, 0.25], ["U", "4a", 0, 0, 0], ["S", "4c", 0, 0.9448, 0.25], ["S", "8f", 0, 0.3748, 0.5626]], "relaxed_in": "r²SCAN", "starting_structure": "a calculated one from the Open Quantum Materials Database"}, "values": {"has_imaginary_modes": false, "highest_frequency_cm-1": 310, "optical_frequencies_at_gamma_cm-1": [25, 28, 30, 35, 40, 51, 54, 58, 91, 100, 104, 105, 108, 125, 129, 209, 214, 218, 220, 222, 229, 232, 232, 238, 241, 254, 254, 282, 290, 296, 299, 305, 306], "frequencies_at_zone_boundary_cm-1": {"q = (1, 0, 0) ≡ (0, 1, 0)": [12, 21, 26, 28, 28, 30, 40, 48, 48, 57, 58, 81, 95, 103, 104, 110, 124, 129, 209, 214, 217, 219, 220, 230, 230, 231, 232, 243, 252, 253, 283, 288, 290, 302, 309, 310], "q = (1/2, 1/2, 0)": [17, 17, 36, 36, 47, 51, 60, 65, 78, 98, 98, 98, 101, 115, 116, 118, 142, 147, 214, 217, 220, 224, 226, 227, 230, 232, 235, 239, 240, 244, 287, 289, 293, 293, 297, 299], "q = (1/2, 1/2, 1/2)": [17, 17, 36, 36, 49, 49, 69, 69, 94, 94, 95, 95, 104, 104, 115, 115, 144, 144, 215, 215, 221, 221, 228, 228, 230, 230, 237, 237, 242, 242, 289, 289, 289, 289, 299, 299], "q = (0, 0, 1/2)": [17, 17, 25, 25, 28, 28, 43, 43, 54, 54, 74, 74, 101, 101, 115, 115, 119, 119, 211, 211, 220, 220, 224, 224, 230, 230, 240, 240, 254, 254, 289, 289, 296, 296, 304, 304], "q = (1, 0, 1/2) ≡ (0, 1, 1/2)": [21, 21, 28, 28, 43, 43, 44, 44, 46, 46, 74, 74, 96, 96, 115, 115, 118, 118, 211, 211, 219, 219, 222, 222, 230, 230, 240, 240, 251, 251, 289, 289, 295, 295, 308, 308]}, "dispersion_cm-1": {"(ζ, 0, 0)": {"ζ = 0": [0, 0, 0, 25, 28, 30, 35, 40, 51, 54, 58, 91, 100, 104, 105, 108, 125, 129, 209, 214, 217, 220, 222, 229, 232, 232, 238, 241, 254, 254, 282, 290, 296, 299, 305, 306], "ζ = 1/2*": [17, 17, 35, 37, 48, 51, 60, 66, 78, 98, 98, 98, 102, 115, 116, 118, 142, 147, 215, 216, 220, 226, 226, 227, 229, 230, 236, 238, 241, 244, 287, 289, 293, 293, 297, 299], "ζ = 1": [12, 21, 26, 28, 28, 30, 40, 48, 48, 57, 58, 81, 95, 103, 104, 110, 124, 129, 209, 214, 217, 219, 220, 230, 230, 231, 232, 243, 252, 253, 283, 288, 290, 302, 309, 310]}, "(0, ζ, 0)": {"ζ = 0": [0, 0, 0, 25, 28, 30, 35, 40, 51, 54, 58, 91, 100, 104, 105, 108, 125, 129, 209, 214, 217, 220, 222, 229, 232, 232, 238, 241, 254, 254, 282, 290, 296, 299, 305, 306], "ζ = 1/2*": [9, 18, 23, 27, 28, 29, 34, 40, 54, 54, 58, 86, 98, 104, 104, 109, 125, 129, 209, 214, 217, 219, 221, 229, 232, 232, 235, 241, 250, 257, 282, 289, 292, 303, 306, 308], "ζ = 1": [12, 21, 26, 28, 28, 30, 40, 48, 48, 57, 58, 81, 95, 103, 104, 110, 124, 129, 209, 214, 217, 219, 220, 230, 230, 231, 232, 243, 252, 253, 283, 288, 290, 302, 309, 310]}, "(0, 0, ζ)": {"ζ = 0": [0, 0, 0, 25, 28, 30, 35, 40, 51, 54, 58, 91, 100, 104, 105, 108, 125, 129, 209, 214, 217, 220, 222, 229, 232, 232, 238, 241, 254, 254, 282, 290, 296, 299, 305, 306], "ζ = 1/4*": [8, 15, 20, 28, 29, 33, 36, 44, 53, 53, 54, 93, 95, 105, 108, 111, 122, 126, 209, 212, 218, 221, 221, 229, 229, 231, 239, 241, 254, 254, 284, 291, 295, 298, 305, 305], "ζ = 1/2": [17, 17, 25, 25, 28, 28, 43, 43, 54, 54, 74, 74, 101, 101, 115, 115, 119, 119, 211, 211, 220, 220, 224, 224, 230, 230, 240, 240, 254, 254, 289, 289, 296, 296, 304, 304]}}, "density_of_states": {"bin_width_cm-1": 20, "percent_of_modes": [3, 10, 9, 5, 7, 10, 4, 2, 0, 0, 8, 19, 6, 0, 12, 4]}, "mean_frequency_cm-1": 162, "mean_frequency_by_element_cm-1": {"Tl": 34, "Co": 158, "U": 100, "S": 227}, "debye_temperature_of_the_mean_frequency_K": 311, "widest_gap_cm-1": 62, "branch_groups": [{"branches": 18, "range_cm-1": [0, 147], "kinetic_energy_percent": {"Tl": 33, "U": 29, "Co": 23, "S": 14}}, {"branches": 12, "range_cm-1": [209, 257], "kinetic_energy_percent": {"S": 88}}, {"branches": 6, "range_cm-1": [282, 310], "kinetic_energy_percent": {"S": 80, "Co": 18}}], "zero_point_energy_meV_per_atom": 30.1, "vibrational_free_energy_meV_per_atom": {"50 K": 28, "100 K": 22, "200 K": -2, "298 K": -37, "600 K": -187, "1000 K": -445}, "vibrational_entropy_J_per_K_mol_atoms": {"50 K": 7.8, "100 K": 16.3, "200 K": 29.6, "298 K": 38.6, "600 K": 55.4, "1000 K": 68.0}, "isochoric_heat_capacity_J_per_K_mol_atoms": {"50 K": 9.2, "100 K": 15.9, "200 K": 21.7, "298 K": 23.3, "600 K": 24.5, "1000 K": 24.8}, "isochoric_specific_heat_at_298_K_J_per_g_K": 0.234, "mean_on_site_force_constant_N_per_m": {"Tl": 16, "Co": 108, "U": 189, "S": 105}, "rms_displacement_along_one_axis_at_298_K_Å": {"Tl": 0.218, "Co": 0.108, "U": 0.091, "S": 0.105}, "rms_displacement_along_one_axis_at_0_K_Å": {"Tl": 0.053, "Co": 0.048, "U": 0.031, "S": 0.053}, "rms_displacement_by_axis_at_298_K_Å": {"Tl": {"a": 0.161, "b": 0.161, "c": 0.301}, "Co": {"a": 0.096, "b": 0.122, "c": 0.105}, "U": {"a": 0.077, "b": 0.11, "c": 0.081}, "S": {"a": 0.1, "b": 0.112, "c": 0.103}}}, "ground_state": {"method": "r²SCAN", "program": "dft", "energy_above_hull_meV_per_atom": 0, "magnetic_order": "ferrimagnetic", "kind_of_order_is_decided_in_this_method": false}, "notes_on_the_results": {"notes": ["The zone's boundary is listed only where a wave doubles the cell. The softest mode there has 45% of its kinetic energy on Tl, 34% on U and 14% on S, and moves the atoms mostly along c. Tl moves furthest.", "The remaining notes are on the crystal's structure and ground state.", "Against the structure on which the magnetic orders were first compared, the lowest one's relaxation shifts atoms by up to 0.06 Å.", "Spin–orbit coupling takes the ground state's density of states at the Fermi level from 0.26 to 0.54 per eV per atom. So large a change may come from a sharp peak, and is then unreliable."]}, "run_times": {"this_property": ["r²SCAN single point, 82 runs (spin-polarised): from 6.4 min (12 atoms, 256 k-points) to 78 min (24 atoms, 256 k-points) on 16 vCPUs (Intel Xeon), summing to 44 h.", "r²SCAN single point, 8 runs (24 atoms, spin-polarised): from 26 min (128 k-points) to 52 min (256 k-points) on 32 vCPUs (Intel Xeon), summing to 5.3 h.", "r²SCAN single point, with its SCF unconverged, 5 runs (24 atoms, spin-polarised): from 37 min (128 k-points) to 76 min (256 k-points) on 16 vCPUs (Intel Xeon), summing to 4.7 h.", "phonopy, phonon spectrum and thermal properties from given force constants (12 atoms): 2 s on 4 vCPUs (AMD EPYC).", "phonopy, phonon density of states from given force constants (12 atoms): 2 s on 4 vCPUs (AMD EPYC).", "phonopy, phonon dispersion from given force constants (12 atoms): 2 s on 4 vCPUs (AMD EPYC).", "Together these used 958 vCPU-hours."]}}